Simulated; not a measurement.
{"formula": "SrRuO3", "space_group": "R-3c", "property": "dilute substitutional solute", "of": {"solute": "Pt"}, "method": {"name": "r²SCAN supercell, relaxed in a fixed cell and corrected for its strain", "program": "dft", "known_error": "In pure non-magnetic metals, plain r²SCAN missed 22 measured heats of solution by 0.13 eV on average and up to 0.5, 32 changes of volume by 0.6 Å³ and up to 3.8, with transition metals' the worst, and 18 bindings with a vacancy by 0.07 eV and up to 0.2, and all three heats at saturation were 0.3 to 0.7 eV too high; no compound was checked; no magnet was checked in this functional."}, "notes": ["One atom of Pt took the place of one of Ru or Sr or O in a ferromagnetic supercell of 60 atoms that repeats every 9.5 Å, and the atoms were relaxed in the fixed cell. Each of three unlike sites was calculated.", "The remaining notes are on the crystal's structure and ground state.", "Without a U, r²SCAN can turn an insulating oxide or halide with moments into a metal.", "r²SCAN can give a metal moments that are too large, or that the real one lacks, and can choose the wrong order."], "caution": "Some of these results are doubtful; see the notes after them.", "values": {"replaces": "Ru", "heat_of_solution_from_its_element_eV": 0.96, "chemical_potential_of_the_replaced_atom_for_that_heat_from_its_element_eV": -1.2, "heat_of_solution_at_saturation_eV": 0.96, "change_of_volume_Å3_per_solute_atom": 2.1}, "structure": {"cell": {"a": 5.598, "c": 13.414}, "sites": [["Sr", "6a", 0, 0, 0.25], ["Ru", "6b", 0, 0, 0], ["O", "18e", 0.447, 0, 0.25]], "relaxed_in": "r²SCAN", "starting_structure": "a calculated one from the Open Quantum Materials Database"}, "ground_state": {"method": "r²SCAN", "program": "dft", "energy_above_hull_meV_per_atom": 0, "magnetic_order": "ferromagnetic"}, "notes_on_the_results": {"notes": ["Its heat of solution on Ru is 0.96 eV, counted from fcc Pt (space group Fm-3m). That is for the growth of the host that favours the solute most, with a chemical potential, counted from the element at 0 K, of −1.20 eV for Ru, in equilibrium with solid Sr₅Ru₄O₁₅ (structure by analogy). The heat would be 2.92 eV on Sr and 4.88 eV on O, in the growth that favours each. So those differences needn't be site preferences. The Pt prefers the site of Ru to that of Sr by 1.97 eV where the host is grown poorest in Ru or Sr, and the site of Ru to that of Sr by 1.87 eV where it is poorest in O. None of the compounds of Pt that were calculated would form first in that growth, so the heat at saturation is the same. The higher the heat at saturation, the less dissolves.", "With the Pt on Ru, relaxing moves the nearest atoms: 6 O by 0.04 Å outwards. The Pt stays on the site, and as nearest neighbours has 6 O at 2.03 Å. By the cell's stress and the host's bulk modulus, each atom of Pt would swell the crystal by 2.1 Å³, or 17% of a mean atom's volume. The Pt has next to no moment. It changes the crystal's net moment by −2.00 μB.", "On Sr the Pt would change the volume by +0.3 Å³, ends 0.90 Å off the site, has a moment of 0.15 μB along the host's, and has 4 O at 2.05 Å. On O it would change the volume by +17.6 Å³, ends 0.74 Å off the site, has a moment of 0.22 μB along the host's, and has 2 Ru at 2.34 Å, 3 O at 2.41 to 2.72 Å and 2 Sr at 2.65 to 2.74 Å.", "No site between the atoms was calculated. Each cell was relaxed again after the Pt had been pushed 0.3 Å off its place, so that no symmetry could hold it. That lowered the cell's energy by 0.32 eV for the lone Pt on O, and the results above are for that form. A lower form may still have been missed. Zero-point motion and the entropy of vibrations are left out.", "The remaining notes are on the crystal's structure and ground state.", "The Ru ions lie on a symmetry axis and, by a rough count from the net moment, may have their d level partly filled, and no run started from a Jahn–Teller distortion that alternates from ion to ion. So r²SCAN could have missed a gap that needs such a distortion, or an order of the orbitals or charges.", "The ground state leaves out spin–orbit coupling, which is strong on Ru, and can change or remove the moments, and with them the order and any gap."]}, "run_times": {"this_property": ["Choice of a supercell: 2 s on 16 vCPUs (AMD EPYC).", "r²SCAN single point, 15 runs (spin-polarised): from 17 s (10 atoms, 1,296 k-points) to 8.6 min (60 atoms, 6×6×6 k-mesh) on 16 vCPUs, summing to 31 min.", "r²SCAN relaxation in a fixed cell, 10 runs (60 atoms, 3×3×3 k-mesh, spin-polarised): from 40 s (6 steps) to 6.5 min (11 steps) on 16 vCPUs, summing to 23 min.", "Together these used 14 vCPU-hours.", "Its runs, timed or not, include those on the perfect crystal, but not any shared ones behind its elements' energies and its competing phases."]}}